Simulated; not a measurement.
{"formula": "Tl4PbTe3", "space_group": "I4/mcm", "property": "relaxed structure and ground state", "method": {"name": "vdW-DF-cx", "program": "VASP 6.6.1", "in_general": "The crystal is relaxed with density functional theory in VASP, a plane-wave PAW code, using vdW-DF-cx, a nonlocal van der Waals functional, with spin. DFT starts from a learned potential's guess (PET-MAD or PET-OMat) where that lies near the starting structure, and from the starting structure too where the guess goes far. A few collinear magnetic orders are tried wherever a moment survives, and the relaxation keeps the starting symmetry unless such an order lowers it. All this is at 0 K, for perfectly ordered crystals, without zero-point energy, spin–orbit coupling or a Hubbard U. VASP gives the energies, forces and stresses, and our own optimiser moves the atoms and the cell, with the stress corrected for the finite cutoff."}, "values": {"volume_Å3_per_atom": 31.59, "density_g_per_cm3": 9.25, "formation_energy_eV_per_atom": -0.309, "band_gap_eV": 0.0, "magnetic_order": "none"}, "structure": {"cell": {"a": 8.8, "c": 13.056}, "sites": [["Tl", "16l", 0.1463, 0.6463, 0.1605], ["Pb", "4c", 0, 0, 0], ["Te", "4a", 0, 0, 0.25], ["Te", "8h", 0.3383, 0.8383, 0]], "relaxed_in": "vdW-DF-cx", "starting_structure": "a measured one from the Crystallography Open Database", "before_relaxation": {"space_group": "I4/mcm", "cell": {"a": 8.849, "c": 13.059}, "sites": [["Tl", "16l", 0.1476, 0.6476, 0.162], ["Pb", "4c", 0, 0, 0], ["Te", "4a", 0, 0, 0.25], ["Te", "8h", 0.336, 0.836, 0]]}}, "measured": ["Measured at an unlisted temperature: a = 8.849 Å and c = 13.059 Å (Inorganic Materials (USSR) 24, 1265, 1988; COD 1539243). The relaxed volume is 1.1% smaller. In the measured cell, the relaxed fractional coordinates put every atom within 0.03 Å of its measured place."], "notes_on_the_results": {"notes": ["Relaxed Tl₄PbTe₃: space group I4/mcm, 16 atoms in the primitive cell, 31.59 Å³ per atom, 9.25 g/cm³", "Neighbours: Tl has 5 Te (1 at 3.18, 2 at 3.43 and 2 at 3.57 Å) and 4 Tl (3 at 3.48 and 1 at 3.64 Å). Pb has 6 Te (2 at 3.26 and 4 at 3.30 Å) [PbTe₆ octahedron]. Te1 has 2 Pb at 3.26 Å and 8 Tl at 3.57 Å. Te2 has 6 Tl (2 at 3.18 and 4 at 3.43 Å) and 2 Pb at 3.30 Å. The shortest Tl–Pb distance is 3.97 Å.", "Formation energy: −0.309 eV per atom, from hcp Tl (space group P6_3/mmc), fcc Pb (space group Fm-3m) and trigonal Te (space group P3_121).", "Magnetism: no moments survive from a start with parallel spins.", "Band gap (vdW-DF-cx): none, or under 0.05 eV, as the valence and conduction bands touch or nearly do. They are at most 0.01 eV apart, and the search goes no further. The density of states at the Fermi level, averaged over about 0.1 eV, is under 0.02 per eV per atom."]}, "run_times": {"this_calculation": ["VASP, vdW-DF-cx single point (16 atoms, 2×2×2 k-mesh, spin-polarised, light settings): 82 s on 32 vCPUs (AMD EPYC).", "The learned potential PET-OMat, finite-difference Hessian to precondition DFT's relaxation, 3 runs (16 atoms): 8 to 9 s each on 4 vCPUs (Intel Xeon), summing to 25 s.", "VASP, vdW-DF-cx relaxation, 3 runs (16 atoms): from 6.4 min (75 k-points, 3 steps) to 9.7 min (3×3×3 k-mesh, 6 steps) on 32 vCPUs (Intel Xeon), summing to 23 min.", "VASP, vdW-DF-cx single point with band energies (16 atoms, 5×5×5 k-mesh, bands at 122 k-points): 12 min on 32 vCPUs (AMD EPYC).", "Together these used 20 vCPU-hours."]}}